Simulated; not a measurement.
{"series": "Core levels after adsorption of OHx on amorphous Al₂O₃ with 7.2 F per nm²", "what_changes": "the number of H", "about": "These values are gathered from the members' own records, and the series may have further members that aren't given here. A pair of members is compared in the methods that have both. The methods disagree on it if two put it in opposite orders, each by more than any stated margin, and it's otherwise too close to tell if one is within that margin. Signs are counted likewise. A percentage is null where the mean size is within the margin. Agreement between methods doesn't show that they're right.", "quantities": [{"quantity": "O 1s binding energy from the clean face's vacuum level, in eV", "methods_and_checks": ["Plane-wave PAW DFT in VASP 6.6.1, as the difference of total energies with and without a core hole, corrected on a surface for the hole's periodic images. Each functional takes the same structure, which r²SCAN+rVV10 in our DFT code relaxed, mostly from a learned potential's proposal. Each element's binding energies are tied to one measured line, so the functionals' agreement on their size shows little, and it's their changes between members that test them. The runs have a frozen core, and on our test molecules r²SCAN's 2p shifts of Al, Si, P and S were on average 6 to 7% larger than all-electron PySCF's, by up to 0.6 eV, and some metals' were off by as large a share or more. A small shift whose initial- and final-state parts nearly cancel can be off by a larger one. A member with unlike atoms of an element gives the sort that its note names. Unless the quantity names an element, that atom can be of another element from one member to the next, as the one that binds comes first. Outside metals each face has its own zero, its vacuum level, so a change of binding energy between faces includes that of their potentials, and spectra wouldn't show it as it stands. Members can differ in their site and coverage, and their own records have the known errors."], "members": [{"member": "O", "note": "1s of O, bonded to O and Al of the surface; its own record has a doubt; its sort is unchecked against measurements. Its energy was slow to settle, probably as electrons drifted into a level that the hole pulls down, so every functional's value may include some or all of that transfer.", "HSE06": 538.89, "PBEsol": 538.7}, {"member": "H2O", "note": "1s of O in H2O, bonded to 2 H, and to Al of the surface; its sort is unchecked against measurements", "r²SCAN": 541.71, "HSE06": 541.73, "PBEsol": 541.57}]}, {"quantity": "shift from the substrate's own line, of a surface atom that the species has changed, in eV", "methods_and_checks": ["Plane-wave PAW DFT in VASP 6.6.1, as the difference of total energies with and without a core hole, corrected on a surface for the hole's periodic images. Each functional takes the same structure, which r²SCAN+rVV10 in our DFT code relaxed, mostly from a learned potential's proposal. Each element's binding energies are tied to one measured line, so the functionals' agreement on their size shows little, and it's their changes between members that test them. The runs have a frozen core, and on our test molecules r²SCAN's 2p shifts of Al, Si, P and S were on average 6 to 7% larger than all-electron PySCF's, by up to 0.6 eV, and some metals' were off by as large a share or more. A small shift whose initial- and final-state parts nearly cancel can be off by a larger one. A member with unlike atoms of an element gives the sort that its note names. Unless the quantity names an element, that atom can be of another element from one member to the next, as the one that binds comes first. Outside metals each face has its own zero, its vacuum level, so a change of binding energy between faces includes that of their potentials, and spectra wouldn't show it as it stands. Members can differ in their site and coverage, and their own records have the known errors."], "members": [{"member": "O", "note": "1s of surface O bonded to 2 Al, and to O of the species; its sort is unchecked against measurements", "r²SCAN": 1.91, "HSE06": 1.98, "PBEsol": 1.88}, {"member": "H2O", "note": "2p3/2 of surface Al bonded to F and 4 O, and to O of the species; its sort is unchecked against measurements", "r²SCAN": 0.75, "HSE06": 0.73, "PBEsol": 0.68}], "agreement": {"margin": 0.1, "all methods": {"on_each_member's_sign": {"agree": 2, "disagree": 0}, "on_each_pair's_order": {"agree": 1, "disagree": 0}}, "HSE06 against r²SCAN": {"on_each_member's_sign": {"agree": 2, "disagree": 0}, "on_each_pair's_order": {"agree": 1, "disagree": 0}, "mean_difference": 0.025, "mean_absolute_difference_as_percent_of_the_mean_size": 3.4, "mean_absolute_difference_in_changes_between_members_as_percent_of_their_mean_size": 7.8}, "PBEsol against r²SCAN": {"on_each_member's_sign": {"agree": 2, "disagree": 0}, "on_each_pair's_order": {"agree": 1, "disagree": 0}, "mean_difference": -0.05, "mean_absolute_difference_as_percent_of_the_mean_size": 3.8, "mean_absolute_difference_in_changes_between_members_as_percent_of_their_mean_size": 3.4}}}]}